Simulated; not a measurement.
{"formula": "GdYb3V4O16", "space_group": "C222", "property": "a calculation that gave no result", "of": {"calculation": "a calculation of field gradients", "settings": {"element": "V", "spin_orbit": false}}, "method": {"name": "a calculation of field gradients, for the crystal as relaxed in r²SCAN", "program": "dft"}, "notes": ["The remaining notes are on the crystal's structure and ground state.", "r²SCAN binds trivalent Yb too weakly, by about 0.6 eV for each Yb atom beyond its usual error, and divalent YbCl₂ by 0.4, in our tests against measurement. It also puts Yb's filled 4f levels too high, which narrows the gap of a compound of divalent Yb or closes it.", "Beside the open 4f shell of trivalent Ce, Eu or Yb, the gap in r²SCAN usually opens at the 4f levels, and was 4 to 8 times too narrow in our tests on five oxides.", "With spin–orbit coupling a gap in r²SCAN is usually too narrow, so it needn't be nearer the real one than the gap without.", "r²SCAN can choose the wrong magnetic order, or give one to a crystal that really has none."], "caution": "The crystal's structure or ground state is in some doubt; see the notes after the results.", "structure": {"cell": {"a": 6.256, "b": 10.004, "c": 10.03}, "sites": [["Gd", "2a", 0, 0, 0], ["Yb", "2c", 0.5, 0, 0.5], ["Yb", "4k", 0.25, 0.25, 0.2521], ["V", "2b", 0, 0.5, 0], ["V", "2d", 0, 0, 0.5], ["V", "4k", 0.25, 0.25, 0.7447], ["O", "8l", 0.0743, 0.1588, 0.8372], ["O", "8l", 0.0745, 0.3436, 0.6538], ["O", "8l", 0.1717, 0.406, 0.0933], ["O", "8l", 0.1744, 0.0927, 0.4072]], "relaxed_in": "r²SCAN", "starting_structure": "a guess, made by putting other elements into another crystal's structure, and relaxing or resizing it with learned potentials"}, "ground_state": {"method": "r²SCAN", "program": "dft", "energy_above_hull_meV_per_atom": 0, "magnetic_order": "ferromagnetic", "kind_of_order_is_decided_in_this_method": false}, "notes_on_the_results": {"notes": ["The electrons settled in another state when they were calculated again.", "The remaining notes are on the crystal's structure and ground state.", "The magnetic order is undecided, since the lowest states are too close to rank with confidence."]}, "run_times": {"this_calculation": ["r²SCAN single point with electric field gradients, 2 runs (24 atoms, 144 k-points, spin-polarised): 4.5 to 12 min each on 16 vCPUs (Intel Xeon)."]}}